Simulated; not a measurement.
{"formula": "Y2MnCrO6", "space_group": "P2_1/c", "property": "infrared spectrum", "method": {"name": "r²SCAN+U (U = 1.7 eV on Mn and 1 eV on Cr), from the harmonic vibrations at Γ and the Born charges, with those charges from Berry phases, and with the electronic permittivity in HSE06", "program": "dft", "known_error": "In our tests of r²SCAN on 200 measured infrared and Raman lines of 41 crystals, half of the frequencies were within 1.6% and nine in ten within 7%, soft ones worst, but no intensity was compared with a measurement; none of those tests was on a magnet."}, "notes": ["In our tests HSE06's electronic permittivity was 5% below the measured one in MnO, and 7 to 25% below PBEsol+U's in four oxides.", "By symmetry, the optical modes are 12Ag + 12Bg, seen in Raman spectra alone; and 17Au + 16Bu, seen in infrared spectra alone.", "Only a few kinds of bond are examined in naming a mode's motion, so it may also stretch others.", "The magnetic order has less symmetry than the atoms, and the modes are averaged over its domains, so any splitting that it causes is left out.", "The lines are at their harmonic, transverse frequencies. Stability away from Γ wasn't calculated. Intensities are areas, averaged over directions and for a mole of the formula as it's written. A relative one has the largest as 100, and is null where symmetry forbids the line. Brackets give the direction of the field that is absorbed. Only the main shares of the kinetic energy are given.", "The remaining notes are on the crystal's structure and ground state.", "In our tests on oxides, the gap in r²SCAN with a U missed measured ones by 0.5 eV on average, and was about as often too wide as too narrow.", "r²SCAN+U can choose the wrong magnetic order, or give one to a crystal that really has none."], "caution": "Some of these results are doubtful; see the notes after them.", "values": {"infrared_active_lines": 33, "strongest_line_cm-1": 457, "its_intensity_km_per_mol": 1419, "total_intensity_km_per_mol": 8991, "highest_polar_longitudinal_frequency_cm-1": 712, "lines": [{"frequency_cm-1": 109, "symmetry": "Au (∥ b)", "relative_intensity": 0, "raman_active": false, "kinetic_energy": "Y 72%"}, {"frequency_cm-1": 143, "symmetry": "Bu (⊥ b)", "relative_intensity": 1, "raman_active": false, "kinetic_energy": "Y 70%"}, {"frequency_cm-1": 146, "symmetry": "Bg", "relative_intensity": null, "raman_active": true, "kinetic_energy": "Y 94%"}, {"frequency_cm-1": 149, "symmetry": "Ag", "relative_intensity": null, "raman_active": true, "kinetic_energy": "Y 93%"}, {"frequency_cm-1": 162, "symmetry": "Au (∥ b)", "relative_intensity": 0, "raman_active": false, "kinetic_energy": "Y 69%"}, {"frequency_cm-1": 168, "symmetry": "Bg", "relative_intensity": null, "raman_active": true, "kinetic_energy": "Y 92%"}, {"frequency_cm-1": 181, "symmetry": "Ag", "relative_intensity": null, "raman_active": true, "kinetic_energy": "Y 80%, O 20%"}, {"frequency_cm-1": 183, "symmetry": "Bu (⊥ b)", "relative_intensity": 27, "raman_active": false, "kinetic_energy": "O 46%, Y 29%"}, {"frequency_cm-1": 185, "symmetry": "Au (∥ b)", "relative_intensity": 2, "raman_active": false, "kinetic_energy": "O 36%, Mn 29%, Y 20%"}, {"frequency_cm-1": 187, "symmetry": "Ag", "relative_intensity": null, "raman_active": true, "kinetic_energy": "Y 72%, O 28%"}, {"frequency_cm-1": 196, "symmetry": "Bu (⊥ b)", "relative_intensity": 8, "raman_active": false, "kinetic_energy": "Mn 43%, Cr 24%, Y 19%"}, {"frequency_cm-1": 206, "symmetry": "Au (∥ b)", "relative_intensity": 36, "raman_active": false, "kinetic_energy": "Y 45%, O 30%, Cr 21%"}, {"frequency_cm-1": 218, "symmetry": "Bg", "relative_intensity": null, "raman_active": true, "kinetic_energy": "Y 96%"}, {"frequency_cm-1": 227, "symmetry": "Au (∥ b)", "relative_intensity": 0, "raman_active": false, "kinetic_energy": "Mn 68%"}, {"frequency_cm-1": 234, "symmetry": "Bu (⊥ b)", "relative_intensity": 16, "raman_active": false, "kinetic_energy": "Y 48%, Cr 23%, Mn 18%"}, {"frequency_cm-1": 269, "symmetry": "Ag", "relative_intensity": null, "raman_active": true, "kinetic_energy": "O 83%, Y 17%"}, {"frequency_cm-1": 275, "symmetry": "Bu (⊥ b)", "relative_intensity": 15, "raman_active": false, "kinetic_energy": "O 43%, Cr 31%, Mn 25%"}, {"frequency_cm-1": 282, "symmetry": "Ag", "relative_intensity": null, "raman_active": true, "kinetic_energy": "O 81%, Y 19%"}, {"frequency_cm-1": 293, "symmetry": "Au (∥ b)", "relative_intensity": 21, "raman_active": false, "kinetic_energy": "Mn 39%, Cr 35%, O 17%"}, {"frequency_cm-1": 307, "symmetry": "Au (∥ b)", "relative_intensity": 3, "raman_active": false, "kinetic_energy": "O 73%, Mn 15%"}, {"frequency_cm-1": 313, "symmetry": "Bg", "relative_intensity": null, "raman_active": true, "kinetic_energy": "O 95%"}, {"frequency_cm-1": 317, "symmetry": "Bu (⊥ b)", "relative_intensity": 3, "raman_active": false, "kinetic_energy": "O 69%, Cr 17%"}, {"frequency_cm-1": 320, "symmetry": "Bg", "relative_intensity": null, "raman_active": true, "kinetic_energy": "O 92%"}, {"frequency_cm-1": 320, "symmetry": "Bu (⊥ b)", "relative_intensity": 13, "raman_active": false, "kinetic_energy": "Mn 63%, O 20%"}, {"frequency_cm-1": 325, "symmetry": "Ag", "relative_intensity": null, "raman_active": true, "kinetic_energy": "O 98%"}, {"frequency_cm-1": 327, "symmetry": "Au (∥ b)", "relative_intensity": 5, "raman_active": false, "kinetic_energy": "Cr 44%, O 36%, Mn 19%"}, {"frequency_cm-1": 340, "symmetry": "Au (∥ b)", "relative_intensity": 7, "raman_active": false, "kinetic_energy": "O 50%, Cr 30%"}, {"frequency_cm-1": 349, "symmetry": "Bu (⊥ b)", "relative_intensity": 12, "raman_active": false, "kinetic_energy": "O 52%, Mn 33%"}, {"frequency_cm-1": 355, "symmetry": "Bg", "relative_intensity": null, "raman_active": true, "kinetic_energy": "O 97%"}, {"frequency_cm-1": 360, "symmetry": "Au (∥ b)", "relative_intensity": 0, "raman_active": false, "kinetic_energy": "O 69%"}, {"frequency_cm-1": 370, "symmetry": "Bu (⊥ b)", "relative_intensity": 1, "raman_active": false, "kinetic_energy": "Cr 53%, O 37%"}, {"frequency_cm-1": 372, "symmetry": "Ag", "relative_intensity": null, "raman_active": true, "kinetic_energy": "O 91%"}, {"frequency_cm-1": 379, "symmetry": "Bu (⊥ b)", "relative_intensity": 94, "raman_active": false, "kinetic_energy": "O 56%, Cr 34%"}, {"frequency_cm-1": 407, "symmetry": "Ag", "relative_intensity": null, "raman_active": true, "kinetic_energy": "O 96%"}, {"frequency_cm-1": 409, "symmetry": "Au (∥ b)", "relative_intensity": 7, "raman_active": false, "kinetic_energy": "O 52%, Cr 32%"}, {"frequency_cm-1": 411, "symmetry": "Bu (⊥ b)", "relative_intensity": 86, "raman_active": false, "kinetic_energy": "O 75%"}, {"frequency_cm-1": 419, "symmetry": "Au (∥ b)", "relative_intensity": 9, "raman_active": false, "kinetic_energy": "O 47%, Cr 31%, Mn 19%"}, {"frequency_cm-1": 447, "symmetry": "Bg", "relative_intensity": null, "raman_active": true, "kinetic_energy": "O 100%"}, {"frequency_cm-1": 457, "symmetry": "Au (∥ b)", "relative_intensity": 100, "raman_active": false, "kinetic_energy": "O 80%", "motion": "stretches Cr–O"}, {"frequency_cm-1": 475, "symmetry": "Bu (⊥ b)", "relative_intensity": 28, "raman_active": false, "kinetic_energy": "O 87%", "motion": "stretches Cr–O"}, {"frequency_cm-1": 480, "symmetry": "Bg", "relative_intensity": null, "raman_active": true, "kinetic_energy": "O 100%"}, {"frequency_cm-1": 487, "symmetry": "Ag", "relative_intensity": null, "raman_active": true, "kinetic_energy": "O 100%"}, {"frequency_cm-1": 489, "symmetry": "Bg", "relative_intensity": null, "raman_active": true, "kinetic_energy": "O 98%"}, {"frequency_cm-1": 494, "symmetry": "Ag", "relative_intensity": null, "raman_active": true, "kinetic_energy": "O 100%", "motion": "stretches Mn–O"}, {"frequency_cm-1": 513, "symmetry": "Au (∥ b)", "relative_intensity": 0, "raman_active": false, "kinetic_energy": "O 93%", "motion": "stretches Cr–O"}, {"frequency_cm-1": 513, "symmetry": "Bu (⊥ b)", "relative_intensity": 4, "raman_active": false, "kinetic_energy": "O 93%", "motion": "stretches Cr–O"}, {"frequency_cm-1": 524, "symmetry": "Au (∥ b)", "relative_intensity": 3, "raman_active": false, "kinetic_energy": "O 95%"}, {"frequency_cm-1": 528, "symmetry": "Ag", "relative_intensity": null, "raman_active": true, "kinetic_energy": "O 100%", "motion": "stretches Cr–O"}, {"frequency_cm-1": 536, "symmetry": "Bu (⊥ b)", "relative_intensity": 20, "raman_active": false, "kinetic_energy": "O 77%, Mn 15%", "motion": "stretches Mn–O"}, {"frequency_cm-1": 538, "symmetry": "Bg", "relative_intensity": null, "raman_active": true, "kinetic_energy": "O 100%"}, {"frequency_cm-1": 548, "symmetry": "Au (∥ b)", "relative_intensity": 5, "raman_active": false, "kinetic_energy": "O 87%", "motion": "stretches Cr–O and Mn–O"}, {"frequency_cm-1": 562, "symmetry": "Bu (⊥ b)", "relative_intensity": 67, "raman_active": false, "kinetic_energy": "O 87%", "motion": "stretches Cr–O and Mn–O"}, {"frequency_cm-1": 576, "symmetry": "Bu (⊥ b)", "relative_intensity": 9, "raman_active": false, "kinetic_energy": "O 77%, Mn 18%", "motion": "stretches Mn–O"}, {"frequency_cm-1": 582, "symmetry": "Bg", "relative_intensity": null, "raman_active": true, "kinetic_energy": "O 100%", "motion": "stretches Mn–O"}, {"frequency_cm-1": 585, "symmetry": "Au (∥ b)", "relative_intensity": 29, "raman_active": false, "kinetic_energy": "O 80%, Mn 19%", "motion": "stretches Mn–O"}, {"frequency_cm-1": 640, "symmetry": "Ag", "relative_intensity": null, "raman_active": true, "kinetic_energy": "O 97%", "motion": "stretches Cr–O and Mn–O"}, {"frequency_cm-1": 662, "symmetry": "Bg", "relative_intensity": null, "raman_active": true, "kinetic_energy": "O 100%", "motion": "stretches Cr–O"}]}, "structure": {"cell": {"a": 7.511, "b": 5.257, "c": 5.641, "beta": 90.42}, "sites": [["Y", "4e", 0.2503, 0.0184, 0.4263], ["Mn", "2a", 0, 0, 0], ["Cr", "2b", 0.5, 0, 0], ["O", "4e", 0.0549, 0.203, 0.6792], ["O", "4e", 0.2506, 0.6108, 0.5373], ["O", "4e", 0.4448, 0.193, 0.698]], "relaxed_in": "r²SCAN+U (U = 1.7 eV on Mn and 1 eV on Cr)", "starting_structure": "a calculated one from the Materials Project"}, "ground_state": {"method": "r²SCAN+U", "program": "dft", "energy_above_hull_meV_per_atom": 9, "magnetic_order": "antiferromagnetic"}, "notes_on_the_results": {"notes": ["The second strongest line, at 379 cm⁻¹, is 94% as strong as the strongest, so a small error could make them change places.", "The Born charges, as means over directions and each element's atoms, are 3.85 for Y, 3.33 for Mn, 3.36 for Cr and −2.40 for O. A line's dipole needn't follow from the mean Born charges, since their principal values run from 2.57 to 3.91 for Mn and from −3.33 to −1.78 for O."]}, "run_times": {"this_property": ["r²SCAN+U finite-difference Γ-point phonons with their ground state (40 atoms, 50 k-points, spin-polarised): 3.1 h on 16 vCPUs (AMD EPYC).", "r²SCAN+U single point with Berry-phase polarisation, 61 runs (40 atoms, 147 k-points, spin-polarised): 5.4 to 20 min each on 32 vCPUs (AMD EPYC), summing to 11 h.", "HSE06 single point (40 atoms, 18 k-points, spin-polarised): 17 min on 16 vCPUs (AMD EPYC).", "HSE06 DFPT permittivity and Born charges with their ground state (40 atoms, 18 k-points, spin-polarised): 1.9 h on 32 vCPUs (AMD EPYC).", "Together these used 477 vCPU-hours."]}}